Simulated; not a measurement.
{"formula": "LaPuH5", "space_group": "Cc", "property": "relaxed structure and formation energy", "method": {"name": "r²SCAN", "program": "dft", "known_error": "On compounds of Pa to Cm in our tests, with or without rVV10, it missed over 50 measured formation enthalpies by 0.07 to 0.08 eV per atom and 147 volumes by 2.2% on average."}, "notes": ["A learned potential took the relaxation's first steps, and DFT finished it. No distortion of lower symmetry was looked for, except any that an order of spins or orbitals brings, so the crystal may be unstable against one.", "The values with spin–orbit coupling rest on a further run, with no atom moved and the spins started along c. All the others leave it out. With Pa to Cm we haven't tested the coupling's effect on the formation energy against measurement, and it can differ much between functionals and between programs.", "The hull is built from a list of measured and predicted phases of these elements, in the same method. Most of those were relaxed by a learned potential and then loosely by DFT, which in a few left the potential's cell as it was.", "In our tests the cohesive energies of Th to Cm missed by up to 1 eV per atom.", "The density takes Pu's mass number as 244.", "The formation energy leaves out zero-point energy, which matters with so much hydrogen.", "A label such as H1 counts that element's sites, in the structure's order.", "Our list of phases has no other structure of this formula, so none was compared.", "A partly filled 5f shell has several states in r²SCAN, and a calculation can end in one that is up to 0.1 eV per atom above the lowest, with another gap and another ranking of the magnetic orders. An order of the 5f electrons can distort a crystal far more here than it really does: in our tests it strained a cubic one by 3.5%.", "The moments on plutonium are the spins alone, without the orbital moment, which opposes the spin and is usually as large or larger. The real moments on plutonium, and their order, may be quite different, or they may vanish. With five 5f electrons plutonium's real moment is about 1 μB at most, and with six it is zero, so a larger spin here doesn't mean a larger real moment.", "Plutonium has no stable isotope, so this crystal is radioactive.", "Its two gaps alone don't show whether spin–orbit coupling has inverted the bands.", "r²SCAN can choose the wrong magnetic order, or give one to a crystal that really has none."], "values": {"formation_energy_eV_per_atom": -0.657, "energy_above_hull_meV_per_atom": 7, "cohesive_energy_eV_per_atom": 3.35, "band_gap_eV": 0.24, "gap_is_direct": false, "least_direct_gap_eV": 0.32, "density_g_per_cm3": 7.81, "volume_Å3_per_atom": 11.78, "magnetic_order": "antiferromagnetic", "kind_of_order_is_decided_in_this_method": true, "net_moment_μB_per_formula_unit": 0.0, "formation_energy_with_spin_orbit_eV_per_atom": -0.644, "band_gap_with_spin_orbit_eV": 0.16, "dimensions_of_bonding": 3, "is_polar": true, "nearest_neighbours_Å": {"Pu–H": 2.28, "H–H": 2.31, "La–H": 2.36}, "neighbours": {"La": "11 H at 2.36 to 2.83 Å, 8 Pu at 3.68 to 3.99 Å and 4 La (2 at 3.85 and 2 at 3.89 Å)", "Pu": "10 H at 2.28 to 2.63 Å, 8 La at 3.68 to 3.99 Å and 2 Pu at 3.80 Å [2 more Pu at 3.94 Å]", "H1, H2, H4 and H5": "2 Pu at 2.28 to 2.39 Å and 2 La at 2.36 to 2.46 Å", "H3": "4 H at 2.31 to 2.41 Å, 2 Pu at 2.48 and 2.63 Å and 3 La (1 at 2.66, 1 at 2.69 and 1 at 2.83 Å)"}, "lowest_mixture_of_other_formulas": [{"formula": "La2H5", "space_group": "I4_1/amd", "share_of_atoms": 0.5, "formation_energy_eV_per_atom": -0.716, "structure_is_from": "the Materials Project"}, {"formula": "PuH3", "space_group": "P6_3/mmc", "share_of_atoms": 0.286, "formation_energy_eV_per_atom": -0.592, "structure_is_from": "the Materials Project"}, {"formula": "PuH2", "space_group": "Fm-3m", "share_of_atoms": 0.214, "formation_energy_eV_per_atom": -0.638, "structure_is_from": "the Materials Project"}], "energy_above_that_mixture_meV_per_atom": 7}, "structure": {"cell": {"a": 7.787, "b": 7.796, "c": 6.67, "beta": 125.46}, "sites": [["La", "4a", 0, 0.1234, 0], ["Pu", "4a", 0.0245, 0.3835, 0.5295], ["H", "4a", 0.1184, 0.3633, 0.264], ["H", "4a", 0.1523, 0.1259, 0.7633], ["H", "4a", 0.2459, 0.3965, 0.0123], ["H", "4a", 0.3765, 0.1122, 0.2595], ["H", "4a", 0.3889, 0.3529, 0.767]], "relaxed_in": "r²SCAN", "before_relaxation": {"source": "a calculated one, made by putting other elements into a structure from the Materials Project or the Crystallography Open Database and relaxing it with the learned potential PET-OMat", "space_group": "I4_1md", "cell": {"a": 5.429, "c": 11.01}, "sites": [["La", "4a", 0, 0, 0], ["Pu", "4a", 0, 0, 0.4819], ["H", "4a", 0, 0, 0.2417], ["H", "16c", 0.226, 0.2658, 0.8665]]}}, "notes_on_the_results": {"notes": ["The crystal's relaxation began in space group I4_1md with 14 atoms in the primitive cell, and didn't keep that symmetry.", "Through its 11 H, La shares faces with 4 La and 4 Pu, edges with 4 Pu, and corners with 2 La and 1 Pu. Through its 10 H, Pu shares faces with 4 La and 2 Pu, edges with 4 La and 2 Pu, and a corner with 1 La.", "The formation energy is relative to double hcp La, distorted δ-Pu (not its usual form, antiferromagnetic in r²SCAN, unlike the real metal) and H₂ molecules.", "Its gap is called direct or indirect in the zone of the magnetic cell, which is twice as large as the crystal's primitive cell and folds its bands. r²SCAN puts the filled 5f levels of plutonium too high and the empty ones too low, so the real gap may be much wider than r²SCAN's."]}, "run_times": {"relaxation_and_ground_state": ["r²SCAN single point, 3 runs (14 atoms, spin-polarised): from 44 s (75 k-points) to 70 s (245 k-points, light settings) on 4 vCPUs (Intel Xeon), summing to 2.9 min.", "r²SCAN single point, 8 runs (spin-polarised): from 30 s to 2.9 min (both of those: 28 atoms, 128 k-points, light settings) on 16 vCPUs, summing to 9.8 min.", "r²SCAN relaxation, 2 runs (spin-polarised): 82 s (14 atoms, 245 k-points, 7 steps) and 7.8 min (28 atoms, 60 k-points, 11 steps) on 16 vCPUs (Intel Xeon).", "r²SCAN single point with band energies, 3 runs (28 atoms, spin-polarised): from 23 s (120 k-points, bands at 16 k-points) to 2.4 min (120 k-points, bands at 121 k-points) on 16 vCPUs, summing to 3.6 min.", "r²SCAN+SOC single point with band energies, 2 runs (28 atoms, 40 k-points): 4.0 min (bands at 13 k-points) and 20 min (with a search for the band edges over many further k-points) on 16 vCPUs (Intel Xeon).", "Together these used 13 vCPU-hours."]}}